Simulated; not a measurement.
{"formula": "MgNi5Zn4", "space_group": "P4/mmm", "property": "Bader charges", "method": {"name": "r²SCAN, with Bader's analysis of the density", "program": "our DFT code", "known_error": "In our tests on over 100 crystals, our DFT code's and VASP's mean charges of an element differed by 0.01 e in the median, and by about 0.3 e at most, in perchlorates, where our DFT code's match a calculation with all the electrons."}, "notes": ["Sites are numbered by element in the order of the structure's list, and are given only where an element's atoms differ by 0.05 e or more.", "A Bader charge is not an oxidation state: in a salt it's usually smaller, and in an alloy it also counts how the atoms share the space.", "Our own script averages the atoms' charges, and gives any maximum of the density on a bond between two like atoms of a non-metal or metalloid to those atoms.", "Electrons between the atoms, as in an electride, count as an atom's unless the density has a maximum there."], "values": {"mean_charges_e": {"Mg": 1.55, "Ni": -0.49, "Zn": 0.22}, "charges_of_unlike_sites_e": {"Ni1": -0.23, "Ni2": -0.87, "Ni3": -0.23}, "mean_basin_volumes_Å3": {"Mg": 5.4, "Ni": 13.9, "Zn": 11.2}}, "structure": {"cell": {"a": 2.759, "c": 15.721}, "sites": [["Mg", "1a", 0, 0, 0], ["Ni", "1d", 0.5, 0.5, 0.5], ["Ni", "2h", 0.5, 0.5, 0.1136], ["Ni", "2h", 0.5, 0.5, 0.306], ["Zn", "2g", 0, 0, 0.2083], ["Zn", "2g", 0, 0, 0.4029]], "relaxed_in": "r²SCAN", "starting_structure": "a calculated one from the Alexandria database"}, "ground_state": {"method": "r²SCAN", "program": "our DFT code", "energy_above_hull_meV_per_atom": 24, "magnetic_order": "none"}, "run_times": {"this_property": ["Our DFT code, r²SCAN single point with Bader charges (10 atoms, 864 k-points): 40 s on 4 vCPUs (AMD EPYC)."]}}